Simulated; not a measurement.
{"formula": "W5B21", "space_group": "P6_3/m", "property": "relaxed structure and ground state", "method": {"name": "BLYP", "program": "dft", "in_general": "The crystal is relaxed with density functional theory in a plane-wave PAW code, using BLYP, a GGA functional, with spin. DFT starts from a learned potential's guess (PET-MAD or PET-OMat) where that lies near the starting structure, and from the starting structure too where the guess goes far. A few collinear magnetic orders are tried wherever a moment survives, and the relaxation keeps the starting symmetry unless such an order lowers it. All this is at 0 K, for perfectly ordered crystals, without zero-point energy, spin–orbit coupling, a Hubbard U or long-range dispersion forces.", "caveats": ["The compound usually called WB₄ is really about WB₄.₂, with triangles of B in place of a third of the W on one site, at random. This is an ordered model of it. Stoichiometric WB₄, made under high pressure, is calculated apart."]}, "structure": {"cell": {"a": 9.037, "c": 6.472}, "sites": [["W", "2a", 0, 0, 0.25], ["W", "2c", "1/3", "2/3", 0.25], ["W", "6h", 0.0001, 0.3365, 0.25], ["B", "6h", 0.549, 0.3384, 0.25], ["B", "12i", 0.1107, 0.2223, 0.0013], ["B", "12i", 0.1109, 0.5537, -0.0073], ["B", "12i", 0.2196, 0.4438, -0.0062]], "relaxed_in": "BLYP", "starting_structure": "a guess, made by ordering the partly filled sites of the structure that Lech et al. measured in 2015", "before_relaxation": {"space_group": "P6_3/m", "cell": {"a": 9.008, "c": 6.336}, "sites": [["W", "2a", 0, 0, 0.25], ["W", "2c", "1/3", "2/3", 0.25], ["W", "6h", 0, 0.3333, 0.25], ["B", "6h", 0.5479, 0.3333, 0.25], ["B", "12i", 0.1106, 0.2211, 0], ["B", "12i", 0.1122, 0.5561, 0], ["B", "12i", 0.2228, 0.4455, 0]]}}, "values": {"volume_Å3_per_atom": 8.8, "density_g_per_cm3": 8.32, "formation_energy_eV_per_atom": -0.184, "band_gap_eV": 0.0, "magnetic_order": "none"}, "notes_on_the_results": {"notes": ["Relaxed W₅B₂₁: space group P6_3/m, 52 atoms in the primitive cell, 8.80 Å³ per atom, 8.32 g/cm³", "Neighbours: W1 has 12 B (6 at 2.37 and 6 at 2.38 Å) and 3 W at 3.04 Å. W2 has 12 B at 2.41 Å and 3 W at 3.00 Å. W3 has 14 B at 2.34 to 2.68 Å and 2 W at 3.00 and 3.04 Å. B1 has 6 B (2 at 1.82, 2 at 1.87 and 2 at 1.88 Å) and 2 W at 2.58 and 2.68 Å. B2 has 3 B (1 at 1.73 and 2 at 1.74 Å) and 4 W (1 at 2.37, 2 at 2.38 and 1 at 2.40 Å). B3 and B4 have 4 B at 1.71 to 1.87 Å and 3 W at 2.34 to 2.41 Å.", "Formation energy: −0.184 eV per atom, from bcc W (space group Im-3m) and α-rhombohedral B (space group R-3m).", "Magnetism: no moments. No lower state came from starting with parallel or opposed spins.", "Band gap (BLYP): none, so it is a metal. The density of states at the Fermi level, averaged over about 0.1 eV, is 0.13 per eV per atom."]}, "run_times": {"this_calculation": ["The learned potential PET-MAD, first guess at the structure, which DFT may not use (52 atoms): 17 s on 4 vCPUs (Intel Xeon).", "BLYP single point (52 atoms, 36 k-points, spin-polarised): 33 s on 4 vCPUs (AMD EPYC).", "BLYP single point, 10 runs: from 10 s (52 atoms, 96 k-points, light settings) to 55 s (104 atoms, 48 k-points, spin-polarised, light settings) on 16 vCPUs, summing to 4.1 min.", "BLYP relaxation (52 atoms, 150 k-points, 6 steps): 17 s on 16 vCPUs (AMD EPYC).", "BLYP single point with band energies (52 atoms, 150 k-points, bands at 84 k-points): 28 s on 16 vCPUs (AMD EPYC).", "Together these used 81 vCPU-minutes."]}}